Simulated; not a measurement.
{"formula": "Sr2HfRuO6", "space_group": "Fm-3m", "property": "Mössbauer parameters", "of": {"nucleus": "99Ru"}, "method": {"name": "r²SCAN", "program": "dft", "known_error": "In our tests its isomer shifts missed 11 measured ones by 0.06 mm/s on average, of a range of 1.9."}, "notes": ["The parameters are for atoms at rest. Velocities are for the γ ray of 89.4 keV.", "The hyperfine field rests on the calculated magnetic order, leaves out its orbital and dipolar parts, which can be as large, and isn't given as a value. In our tests on two oxides, with parallel spins, it was 0.9 and 2.9 times the measured one.", "The isomer shift is against Ru metal, from the density at the nucleus by a straight line that is fitted to the measured shifts of 11 sites. Four of those are complex ions, which we calculated in salts of our own choice.", "The values leave out spin–orbit coupling.", "The remaining notes are on the crystal's structure and ground state.", "Without a U, r²SCAN can turn an insulating oxide or halide with moments into a metal.", "The magnetic orders were compared without spin–orbit coupling, which is strong on Ru, and can change which is lowest.", "r²SCAN can give a metal moments that are too large, or that the real one lacks, and can choose the wrong order."], "caution": "The crystal's structure or ground state is in some doubt; see the notes after the results.", "structure": {"cell": {"a": 8.035}, "sites": [["Sr", "8c", 0.25, 0.25, 0.25], ["Hf", "4a", 0, 0, 0], ["Ru", "4b", 0.5, 0.5, 0.5], ["O", "24e", 0.2546, 0, 0]], "relaxed_in": "r²SCAN", "starting_structure": "a calculated one from the Alexandria database"}, "values": {"sites": {"Ru": {"isomer_shift_mm_per_s": -0.21, "quadrupole_coupling_mm_per_s": 0, "contact_hyperfine_field_T": null}}}, "ground_state": {"method": "r²SCAN", "program": "dft", "energy_above_hull_meV_per_atom": 16, "magnetic_order": "ferromagnetic"}, "notes_on_the_results": {"notes": ["At Ru the calculation gives a contact hyperfine field of −32.1 T, counted as positive along the crystal's net spin moment.", "By Löwdin's projections, Ru's d orbitals hold 6.19 electrons. These counts move charge from anions to cations, so they compare only between sites with like neighbours, and to about 0.03 electron.", "The remaining notes are on the crystal's structure and ground state.", "The Ru ions lie on a symmetry axis and, by a rough count from the net moment, may have their d level partly filled. Uniform strains that split it led to no clearly lower state, but no run started from a Jahn–Teller distortion that alternates from ion to ion. So r²SCAN could have missed a gap that needs such a distortion, or an order of the orbitals or charges."]}, "run_times": {"this_property": ["r²SCAN single point with electric field gradients (10 atoms, 15×15×15 k-mesh, spin-polarised): 21 s on 16 vCPUs (AMD EPYC).", "r²SCAN single point with electric field gradients (10 atoms, 11×11×11 k-mesh, spin-polarised): 34 s on 4 vCPUs (Intel Xeon).", "r²SCAN single point (10 atoms, 1,024 k-points, spin-polarised): 32 s on 4 vCPUs (AMD EPYC).", "Together these used 10 vCPU-minutes."]}}